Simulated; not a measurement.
{"formula": "CsCu(SO4)2", "space_group": "C2/m", "property": "magnetic ground state among collinear orders", "method": {"name": "r²SCAN", "program": "dft", "known_error": "On insulators without a U in our tests, it told rightly whether a magnet has a net moment or is an antiferromagnet in 124 of 135, missed measured ordered moments by 0.4 μB on average, and gave an order to 9 of 22 that really have none. Its competing phases and elements may have used any of our builds. Put on one zero, their energies agreed within 0.13 meV per atom in nine of ten, but about one magnetic run in fifty ended in another state."}, "notes": ["The moments are spins alone, and a site's is that within a sphere whose radius is about 0.4 of its atom's shortest bond.", "A label such as O1 counts that element's sites, in the structure's order."], "caution": "Some of these results are doubtful; see the notes after them.", "structure": {"cell": {"a": 7.993, "b": 5.19, "c": 8.638, "beta": 97.65}, "sites": [["Cs", "2a", 0, 0, 0], ["Cu", "2c", 0, 0, 0.5], ["S", "4i", 0.3809, 0, 0.675], ["O", "4i", 0.2466, 0, 0.5403], ["O", "4i", 0.3213, 0, 0.8268], ["O", "8j", 0.0107, 0.2666, 0.3349]], "relaxed_in": "r²SCAN", "starting_structure": "a calculated one, made by putting other elements into a structure from the Materials Project or the Crystallography Open Database and relaxing it with the learned potential PET-OMat"}, "values": {"magnetic_order": "antiferromagnetic", "kind_of_order_is_decided_in_this_method": true, "net_moment_μB_per_formula_unit": 0.0, "site_moments_μB": {"Cu": [1.04, -1.04], "O1": [0.08, -0.08], "O3": [0.1, -0.1, 0.08, -0.08]}, "list_of_orders": [{"order": "the ground state's order (spins opposed in half of the Cu–Cu pairs at 4.77 Å and all at 8.63 Å)", "energy_meV_per_magnetic_atom": -20}, {"order": "spins opposed in half of the Cu–Cu pairs at 4.77 Å and none at 8.63 Å", "energy_meV_per_magnetic_atom": -20}, {"order": "spins opposed in all of the Cu–Cu pairs at 4.77 Å and all at 8.63 Å", "energy_meV_per_magnetic_atom": -14.8}, {"order": "spins opposed in all of the Cu–Cu pairs at 4.77 Å and none at 8.63 Å", "energy_meV_per_magnetic_atom": -14.8}, {"order": "parallel spins", "energy_meV_per_magnetic_atom": 0}]}, "ground_state": {"method": "r²SCAN", "program": "dft", "energy_above_hull_meV_per_atom": 15}, "notes_on_the_results": {"notes": ["By their coarse meshes of k-points, the list's energies can be several meV off.", "Spins are opposed in half of the Cu–Cu pairs at 4.76 Å and in all at 5.19 Å. The spins form alternating (1 1 −1) layers, 4.0 Å apart.", "This is the lowest state found from seven collinear starts. The list's distances and energies, per Cu, are from rougher runs with fewer k-points, on the structure relaxed from parallel spins. With the two compared states relaxed and with the full k-points, this state lies 21 meV per Cu below parallel spins. The list leaves out further states, from 0.0 up.", "Without a U, the gap in r²SCAN of a compound with moments on an open d shell can be several times too narrow."]}}